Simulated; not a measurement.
{"formula": "KLiCa2Cl6", "space_group": "R3", "property": "effective masses", "method": {"name": "r²SCAN+rVV10 without spin–orbit coupling or phonons, as the bare bands' conductivity masses, averaged over each edge's carriers at 300 K", "program": "The DFT code and BoltzTraP2 26.3.1", "known_error": "We have no test on bands as narrow as its holes', whose masses depend strongly on the functional, and whose real carriers often hop as small polarons, while in our tests the electrons' masses of 12 semiconductors were 8% off HSE06's."}, "notes": ["A carrier's mass is the harmonic mean over directions.", "The distance to the next band is the least at one k-point, among the states within 0.1 eV of the edge.", "Coordinates of k are in the reciprocal axes of the conventional cell.", "The remaining notes are on the crystal's structure and ground state.", "The gap of a halide in r²SCAN+rVV10 is typically 25 to 35% too narrow, by our tests."], "values": {"electron_mass_mₑ": 0.48, "electron_masses_by_direction_mₑ": {"in the ab plane": 0.46, "along c": 0.52}, "electron_density_of_states_mass_mₑ": 0.47, "effective_density_of_conduction_states_at_300_K_per_cm3": 8.1e+18, "conduction_bottom_at": "Γ", "distance_to_the_next_conduction_band_eV": 0.46, "hole_mass_mₑ": 7.3, "hole_masses_by_direction_mₑ": {"in the ab plane": 7.2, "along c": 7.4}, "hole_density_of_states_mass_mₑ": 14, "effective_density_of_valence_states_at_300_K_per_cm3": 1.3e+21, "valence_top_at": "near k = (0, 0, 0.5)", "distance_to_the_next_valence_band_eV": 0.0}, "structure": {"cell": {"a": 6.998, "c": 18.657}, "sites": [["K", "3a", 0, 0, 0], ["Li", "3a", 0, 0, 0.4752], ["Ca", "3a", 0, 0, 0.2809], ["Ca", "3a", 0, 0, 0.7925], ["Cl", "9b", -0.0023, 0.3218, 0.8772], ["Cl", "9b", 0.0243, 0.6104, 0.0492]], "relaxed_in": "r²SCAN+rVV10", "starting_structure": "a calculated one from the Alexandria database"}, "ground_state": {"method": "r²SCAN+rVV10", "program": "dft", "energy_above_hull_meV_per_atom": 52, "magnetic_order": "none"}, "run_times": {"this_property": ["r²SCAN+rVV10 single point with band energies, 2 runs (10 atoms, 50 k-points): 10 s (bands at 1 k-point) and 26 s (bands at 40 k-points) on 4 vCPUs (Intel Xeon).", "r²SCAN+rVV10 single point with band energies, 4 runs (10 atoms, 50 k-points): from 11 s (bands at 277 k-points) to 24 s (bands at 320 k-points) on 16 vCPUs (Intel Xeon), summing to 81 s.", "BoltzTraP2, band interpolation and Boltzmann transport (10 atoms, 9 bands, 469 irreducible k-points): 5 s on 4 vCPUs (AMD EPYC).", "Together these used 24 vCPU-minutes."]}}